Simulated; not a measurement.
{"formula": "Sc4ZrSb5", "space_group": "Immm", "property": "relaxed structure and formation energy", "method": {"name": "r²SCAN+rVV10", "program": "dft"}, "notes": ["A learned potential took the relaxation's first steps, and DFT finished it. No distortion of lower symmetry was looked for, except any that an order of spins or orbitals brings, so the crystal may be unstable against one.", "The values with spin–orbit coupling rest on a further run, with no atom moved. All the others leave it out.", "The hull is built from a list of measured and predicted phases of these elements, in the same method. Most of those were relaxed by a learned potential and then loosely by DFT, which in a few left the potential's cell as it was.", "In our tests the cohesive energies of 22 transition metals missed by 0.4 eV per atom on average, and a compound carries its elements' errors in proportion.", "The states at the Fermi level are averaged over about 0.1 eV.", "A label such as Sc1 counts that element's sites, in the structure's order.", "The formation energy is relative to hcp Sc (ferromagnetic in r²SCAN+rVV10, unlike the real metal; the moments lower that metal by about 40 meV per Sc atom), ω-Zr (lower in r²SCAN+rVV10 than its usual form) and rhombohedral Sb.", "Our list of phases has no other structure of this formula, so none was compared."], "structure": {"cell": {"a": 4.13, "b": 5.841, "c": 20.702}, "sites": [["Sc", "4i", 0, 0, 0.2001], ["Sc", "4i", 0, 0, 0.3996], ["Zr", "2a", 0, 0, 0], ["Sb", "2d", 0.5, 0, 0.5], ["Sb", "4j", 0.5, 0, 0.1004], ["Sb", "4j", 0.5, 0, 0.3002]], "relaxed_in": "r²SCAN+rVV10", "before_relaxation": {"source": "a calculated one from the Alexandria database", "space_group": "Immm", "cell": {"a": 4.144, "b": 5.871, "c": 20.838}, "sites": [["Sc", "4i", 0, 0, 0.1998], ["Sc", "4i", 0, 0, 0.4], ["Zr", "2a", 0, 0, 0], ["Sb", "2d", 0.5, 0, 0.5], ["Sb", "4j", 0.5, 0, 0.1006], ["Sb", "4j", 0.5, 0, 0.3002]]}}, "values": {"formation_energy_eV_per_atom": -1.059, "energy_above_hull_meV_per_atom": 12, "cohesive_energy_eV_per_atom": 4.74, "band_gap_eV": 0.0, "states_at_fermi_level_per_eV_per_atom": 0.25, "unenhanced_sommerfeld_coefficient_mJ_per_K2_per_mol_of_atoms": 0.6, "density_g_per_cm3": 5.85, "volume_Å3_per_atom": 24.97, "magnetic_order": "none", "formation_energy_with_spin_orbit_eV_per_atom": -1.06, "band_gap_with_spin_orbit_eV": 0.0, "states_at_fermi_level_with_spin_orbit_per_eV_per_atom": 0.26, "dimensions_of_bonding": 3, "is_polar": false, "nearest_neighbours_Å": {"Sc–Sb": 2.92, "Zr–Sb": 2.92}, "neighbours": {"Sc1": "6 Sb at 2.92 Å [octahedron]", "Sc2": "6 Sb (4 at 2.92 and 2 at 2.93 Å) [octahedron]", "Zr": "6 Sb (2 at 2.92 and 4 at 2.93 Å) [octahedron]", "Sb1": "2 Zr at 2.92 Å and 4 Sc at 2.93 Å", "Sb2": "4 Sc at 2.92 Å and 2 Zr at 2.93 Å", "Sb3": "6 Sc at 2.92 Å [octahedron]"}, "lowest_mixture_of_other_formulas": [{"formula": "ScSb", "space_group": "Fm-3m", "share_of_atoms": 0.8, "formation_energy_eV_per_atom": -1.13, "structure_is_from": "the Materials Project"}, {"formula": "ZrSb", "space_group": "P2_13", "share_of_atoms": 0.2, "formation_energy_eV_per_atom": -0.836, "structure_is_from": "the Materials Project"}], "energy_above_that_mixture_meV_per_atom": 12}, "notes_on_the_results": {"notes": ["No lower state came from starting with parallel or opposed spins."], "on_the_method": {"known_error": "On compounds with a large volume per atom in our tests, it missed measured formation enthalpies by 0.06 eV per atom and volumes by 1.7% on average. Its competing phases and elements may have used any of our builds. Put on one zero, their energies agreed within 0.13 meV per atom in nine of ten, but about one magnetic run in fifty ended in another state."}}, "run_times": {"relaxation_and_ground_state": ["The learned potential PET-MAD, first guess at the structure, which DFT may not use (10 atoms): 10 s on 4 vCPUs (AMD EPYC).", "r²SCAN+rVV10 single point, 5 runs (10 atoms): from 10 s (120 k-points, light settings) to 19 s (120 k-points, spin-polarised, light settings) on 4 vCPUs (AMD EPYC), summing to 81 s.", "r²SCAN+rVV10 single point, 5 runs: from 10 s (10 atoms, 392 k-points) to 17 s (20 atoms, 60 k-points, spin-polarised, light settings) on 16 vCPUs (AMD EPYC), summing to 73 s.", "r²SCAN+rVV10 relaxation (10 atoms, 200 k-points, 5 steps): 15 s on 16 vCPUs (AMD EPYC).", "r²SCAN+rVV10 single point with band energies (10 atoms, 240 k-points, bands at 185 k-points): 13 s on 16 vCPUs (AMD EPYC).", "r²SCAN+rVV10 single point with density of states (10 atoms, 100 k-points, 800-point k-mesh for the density of states): 11 s on 16 vCPUs (AMD EPYC).", "r²SCAN+rVV10+SOC single point with density of states (10 atoms, 100 k-points, 800-point k-mesh for the density of states): 31 s on 16 vCPUs (AMD EPYC).", "Together these used 44 vCPU-minutes."]}}